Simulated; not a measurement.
{"formula": "K2MgBe2Se4", "space_group": "C2/m", "property": "Bader charges", "method": {"name": "r²SCAN, with Bader's analysis of the density", "program": "our DFT code", "known_error": "In our tests on over 100 crystals, our DFT code's and VASP's mean charges of an element differed by 0.01 e in the median, and by about 0.3 e at most, in perchlorates, where our DFT code's match a calculation with all the electrons."}, "notes": ["A Bader charge is not an oxidation state: in a salt it's usually smaller, and in an alloy it also counts how the atoms share the space.", "Our own script averages the atoms' charges, and gives any maximum of the density on a bond between two like atoms of a non-metal or metalloid to those atoms.", "The remaining notes are on the crystal's structure and ground state.", "The gap in r²SCAN is typically 20 to 30% too narrow, by our tests."], "structure": {"cell": {"a": 14.907, "b": 3.819, "c": 7.64, "beta": 109.24}, "sites": [["K", "4i", 0.125, 0, 0.5353], ["Mg", "2a", 0, 0, 0], ["Be", "4i", 0.3251, 0, 0.0233], ["Se", "4i", 0.208, 0, 0.1618], ["Se", "4i", 0.4704, 0, 0.2185]], "relaxed_in": "r²SCAN", "starting_structure": "a calculated one from the Alexandria database"}, "values": {"mean_charges_e": {"K": 0.81, "Mg": 1.68, "Be": 1.64, "Se": -1.64}, "mean_basin_volumes_Å3": {"K": 21.3, "Mg": 6.1, "Be": 2.5, "Se": 37.9}}, "ground_state": {"method": "r²SCAN", "program": "our DFT code", "energy_above_hull_meV_per_atom": 16, "magnetic_order": "none"}, "run_times": {"this_property": ["Our DFT code, r²SCAN single point with Bader charges (9 atoms, 200 k-points): 17 s on 4 vCPUs (Intel Xeon)."]}}